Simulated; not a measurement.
{"formula": "ZrMnP", "space_group": "Pnma", "property": "plasma frequency and Fermi velocity", "method": {"name": "r²SCAN", "program": "The DFT code and BoltzTraP2 26.3.1", "known_error": "In our tests on 28 metals, its plasma frequencies missed the measured ones by 13% in the median and were mostly too high, most of all in the magnets Fe and FeSn, at 1.7 and 2.6 times the measured."}, "notes": ["BoltzTraP2 interpolated the bands from 525 irreducible k-points. The sums over the Fermi surface are at 300 K, without spin–orbit coupling. The plasma frequency is Drude's, unscreened. All electrons are taken to have one mean free path λ, which isn't calculated. Correlations that make electrons heavier are left out.", "These are the figures of the magnetic order that is given, and can change much with that order.", "The remaining notes are on the crystal's structure and ground state.", "r²SCAN can give a metal moments that are too large, or that the real one lacks, and can choose the wrong order."], "caution": "The crystal's structure or ground state is in some doubt; see the notes after the results.", "values": {"plasma_frequency_eV": 2.16, "rms_fermi_velocity_1e5_m_per_s": 3.27, "resistivity_times_mean_free_path_1e-16_ohm_m2": 36.8, "lowest_plasma_frequency_eV": 1.69, "highest_plasma_frequency_eV": 2.46, "resistivity_times_mean_free_path_along_best_axis_1e-16_ohm_m2": 27.4, "resistivity_times_mean_free_path_along_worst_axis_1e-16_ohm_m2": 57.5, "spin_polarisation_of_current_percent": -30}, "structure": {"cell": {"a": 6.451, "b": 3.631, "c": 7.586}, "sites": [["Zr", "4c", 0.033, 0.25, 0.1761], ["Mn", "4c", 0.1347, 0.25, 0.5598], ["P", "4c", 0.2652, 0.25, 0.8721]], "relaxed_in": "r²SCAN", "starting_structure": "a calculated one from the Materials Project"}, "ground_state": {"method": "r²SCAN", "program": "dft", "energy_above_hull_meV_per_atom": 0, "magnetic_order": "ferromagnetic", "kind_of_order_is_decided_in_this_method": false}, "notes_on_the_results": {"notes": ["The plasma frequency is 2.46 eV along b, 2.24 along c and 1.69 along a, with a root mean square of 2.16.", "The resistivity times λ is 27.4 × 10⁻¹⁶ Ω m² along b, 36.2 along c and 57.5 along a, with a harmonic mean of 36.8.", "The mean plasma frequency is 1.27 eV for the majority spin and 1.74 eV for the minority spin, which add in squares. In these sums the two spins have 0.08 and 0.16 states per eV and atom, with root-mean-square velocities of 3.33 and 3.23 × 10⁵ m/s. With one relaxation time, the current's spin polarisation is 30%, in favour of the minority spin.", "The remaining notes are on the crystal's structure and ground state.", "Learned potentials relaxed some other structures of this formula and put them higher, and DFT didn't calculate them, so one may still be lower.", "The magnetic order is undecided, since the lowest states are too close to rank with confidence."]}, "run_times": {"this_property": ["r²SCAN single point with band energies, 5 runs (12 atoms, 500 k-points, spin-polarised): from 22 s (bands at 84 k-points) to 53 s (bands at 525 k-points) on 16 vCPUs (AMD EPYC), summing to 3.0 min.", "BoltzTraP2, band interpolation and Boltzmann transport, 3 runs (12 atoms): from 4 s (12 bands, 84 irreducible k-points) to 7 s (13 bands, 525 irreducible k-points) on 4 vCPUs (AMD EPYC), summing to 16 s.", "Together these used 48 vCPU-minutes."]}}